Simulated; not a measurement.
{"formula": "WFe3Pt12", "space_group": "P4/mmm", "property": "band gap", "method": {"name": "HSE06, without phonons or spin–orbit coupling", "program": "dft", "known_error": "In our tests HSE06 closed several narrow gaps, of up to 0.3 eV, and an optical one of 0.75 eV. A zero can also be false where the real crystal has a lower symmetry."}, "notes": ["The remaining notes are on the crystal's structure and ground state.", "r²SCAN puts the magnetic metals Cr, Fe and Co too low in energy beside many of their compounds, so one that has been made can seem unstable, most of all where that element is among its competing phases.", "r²SCAN can give a metal moments that are too large, or that the real one lacks, and can choose the wrong order."], "structure": {"cell": {"a": 3.9, "c": 15.61}, "sites": [["W", "1a", 0, 0, 0], ["Fe", "1b", 0, 0, 0.5], ["Fe", "2g", 0, 0, 0.2576], ["Pt", "1c", 0.5, 0.5, 0], ["Pt", "1d", 0.5, 0.5, 0.5], ["Pt", "2h", 0.5, 0.5, 0.2503], ["Pt", "4i", 0, 0.5, 0.1239], ["Pt", "4i", 0, 0.5, 0.3758]], "relaxed_in": "r²SCAN", "starting_structure": "a calculated one from the Alexandria database"}, "values": {"band_gap_eV": 0.0}, "ground_state": {"method": "r²SCAN", "program": "dft", "energy_above_hull_meV_per_atom": 17, "band_gap_eV": 0.0, "band_gap_with_spin_orbit_eV": 0.0, "magnetic_order": "antiferromagnetic"}, "notes_on_the_results": {"notes": ["HSE06's result is from a start with a U on the d or f orbitals (but none in the result), which ends 3 meV per atom below the usual start, with no atom moved."]}, "run_times": {"this_property": ["HSE06 single point with band energies, 2 runs (32 atoms, 18 k-points, bands at 12 k-points, spin-polarised): 3.8 to 4.0 min each on 32 vCPUs (Intel Xeon).", "HSE06 single point (32 atoms, 18 k-points, spin-polarised): 3.0 min on 16 vCPUs (Intel Xeon).", "Together these used 5.0 vCPU-hours."]}}